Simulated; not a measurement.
{"formula": "WNi6Cu", "space_group": "P4/mmm", "property": "orbital make-up of the electronic states", "method": {"name": "r²SCAN, with Löwdin's projections of the states", "program": "our DFT code", "known_error": "In our tests on 61 crystals, our DFT code and VASP agreed within 0.05 eV on a centre and 1 point on a share nine times in ten, but another choice of orbitals often changes a share by 10 to 60% of itself, and typically moves a centre by 0.1 eV, or by 0.3 for an early metal's d and 0.7 for a metal's p."}, "notes": ["Our DFT code projects the states on free atoms' orbitals, made orthogonal by Löwdin's method, and our own script averages over energy, so counts and shares are approximate.", "A shell's centre is the mean energy of the middle 80% of its filled states, over all its element's atoms, and its marks are the means around their 10% and 90% points. Its count includes its share of the bonds, so a formally empty shell has one too.", "Energies are from the Fermi level, and states are counted down to −12 eV, or −17 for W 5d. A shell may have gaps between its marks, so its centre is a mean and needn't be a level. Weight in a distant band can pull a mark far out, and the centre too.", "Densities of states are of both spins, and are converged to about 5%, except beside narrow peaks and in dips. Those at the Fermi level are averaged over about 0.1 eV, so beside a steep edge they take in its tail.", "The rest of the states lies in shells that aren't named, such as most elements' outer s, or in no orbital, as between the atoms. Most metals' empty p shells aren't projected on, so their neighbours' counts and shares take in part of that weight.", "These states are calculated without spin–orbit coupling, which would split W 5d."], "caution": "The crystal's structure or ground state is in some doubt; see the notes after the results.", "structure": {"cell": {"a": 3.573, "c": 6.972}, "sites": [["W", "1a", 0, 0, 0], ["Ni", "1c", 0.5, 0.5, 0], ["Ni", "1d", 0.5, 0.5, 0.5], ["Ni", "4i", 0, 0.5, 0.251], ["Cu", "1b", 0, 0, 0.5]], "relaxed_in": "r²SCAN", "starting_structure": "a calculated one from the Alexandria database"}, "values": {"filled_shells": {"W 5d": {"electrons_per_atom": 5.0, "centre_eV": -3.91, "lower_mark_eV": -5.7, "upper_mark_eV": -1.3}, "Ni 3d": {"electrons_per_atom": 8.8, "centre_eV": -2.08, "lower_mark_eV": -4.1, "upper_mark_eV": -0.5}, "Cu 3d": {"electrons_per_atom": 9.8, "centre_eV": -2.71, "lower_mark_eV": -4.2, "upper_mark_eV": -1.0}}, "states_at_the_fermi_level_per_eV_per_atom": 0.6, "mean_states_per_eV_per_atom_in_ranges_from_the_fermi_level": {"−1.5 to 0 eV": 1.83, "−0.3 to 0 eV": 1.12, "0 to 0.3 eV": 0.34, "0 to 1.5 eV": 0.69}, "shares_at_the_fermi_level_percent": {"Ni 3d": 78, "W 5d": 7, "Cu 3d": 6, "the rest": 8}, "states_at_the_fermi_level_per_eV_per_atom_of_its_element": {"W 5d": 0.36, "Ni 3d": 0.62, "Cu 3d": 0.29}}, "ground_state": {"method": "r²SCAN", "program": "our DFT code", "energy_above_hull_meV_per_atom": 12, "magnetic_order": "ferromagnetic"}, "notes_on_the_results": {"notes": ["Within 1.5 eV of the Fermi level the density of states, per eV and atom and averaged over about 0.1 eV, is highest (2.32) at −1.30 eV. Within 1.5 eV of the Fermi level it is lowest (0.25) at +0.25 eV.", "The remaining notes are on the crystal's structure and ground state.", "DFT often gives a metal weak moments that the real one lacks, so this one's may not be real."]}, "run_times": {"this_property": ["Our DFT code, r²SCAN single point with density of states (8 atoms, 500 k-points, 3,240-point k-mesh for the density of states, spin-polarised): 33 s on 16 vCPUs (AMD EPYC)."]}}